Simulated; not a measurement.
{"formula": "Sr2SnS4", "space_group": "P2_1/c", "property": "orbital make-up of the electronic states", "method": {"name": "r²SCAN+rVV10, with Löwdin's projections of the states", "program": "our DFT code", "known_error": "In our tests on 61 crystals, our DFT code and VASP agreed within 0.05 eV on a centre and 1 point on a share nine times in ten, but another choice of orbitals often changes a share by 10 to 60% of itself, and typically moves a centre by 0.1 eV, or by 0.3 for an early metal's d and 0.7 for a metal's p."}, "notes": ["Our DFT code projects the states on free atoms' orbitals, made orthogonal by Löwdin's method, and our own script averages over energy, so counts and shares are approximate.", "A shell's centre is the mean energy of the middle 80% of its filled states, over all its element's atoms, and its marks are the means around their 10% and 90% points. Its count includes its share of the bonds, so a formally empty shell has one too.", "Energies are from the valence-band top, and states are counted down to −17 eV. A shell may have gaps between its marks, so its centre is a mean and needn't be a level. Weight in a distant band can pull a mark far out, and the centre too.", "The shares of the highest filled and the lowest empty state are means over any states that are degenerate with them. Those within 0.3 eV can differ, since a flatter band nearby can outweigh that state.", "The rest of the states lies in shells that aren't named, such as most elements' outer s, or in no orbital, as between the atoms. Most metals' empty p shells aren't projected on, so their neighbours' counts and shares take in part of that weight.", "The empty d shell of Sr is projected on for the shares, and not for the counts.", "The d shell of Sr is wide enough to take in part of the neighbours' states, so its weight in the filled states can be too high.", "These states are calculated without spin–orbit coupling, which would split Sn 5p.", "The remaining notes are on the crystal's structure and ground state.", "The gap in r²SCAN+rVV10 is typically 20 to 30% too narrow, by our tests."], "caution": "The crystal's structure or ground state is in some doubt; see the notes after the results.", "values": {"filled_shells": {"Sn 5s": {"electrons_per_atom": 1.2, "centre_eV": -8.29, "lower_mark_eV": -12.8, "upper_mark_eV": -5.8}, "Sn 5p": {"electrons_per_atom": 2.1, "centre_eV": null, "lower_mark_eV": null, "upper_mark_eV": -2.2}, "S 3p": {"electrons_per_atom": 5.0, "centre_eV": -1.77, "lower_mark_eV": -4.0, "upper_mark_eV": -0.5}}, "shares_within_0.3_eV_of_the_valence_band_top_percent": {"S 3p": 89, "Sr 4d": 5, "Sn 5p": 2, "Sn 5s": 1, "the rest": 4}, "shares_within_0.3_eV_of_the_conduction_band_bottom_percent": {"S 3p": 35, "Sn 5s": 27, "Sr 4d": 10, "Sn 5p": 2, "the rest": 26}, "shares_of_the_highest_filled_state_percent": {"S 3p": 90, "Sr 4d": 5, "Sn 5p": 1, "the rest": 4}, "shares_of_the_lowest_empty_state_percent": {"S 3p": 30, "Sn 5s": 24, "Sr 4d": 8, "Sn 5p": 1, "the rest": 36}}, "structure": {"cell": {"a": 8.367, "b": 8.15, "c": 11.458, "beta": 111.38}, "sites": [["Sr", "4e", 0.0462, 0.2184, 0.3621], ["Sr", "4e", 0.4518, 0.1362, 0.1781], ["Sn", "4e", 0.2938, 0.6863, 0.9815], ["S", "4e", 0.0694, 0.6192, 0.4198], ["S", "4e", 0.2349, 0.0227, 0.6075], ["S", "4e", 0.2723, 0.597, 0.7774], ["S", "4e", 0.4306, 0.1887, 0.9093]], "relaxed_in": "r²SCAN+rVV10", "starting_structure": "a guess, made by putting other elements into another crystal's structure, and relaxing or resizing it with learned potentials"}, "ground_state": {"method": "r²SCAN+rVV10", "program": "our DFT code", "energy_above_hull_meV_per_atom": 46, "magnetic_order": "none"}, "notes_on_the_results": {"notes": ["Part of Sn 5p lies far down, among the s bands, which pull its lower mark down to −11.8 eV, and can pull its centre too, which comes out at −5.67 eV, so neither is given as a value.", "The remaining notes are on the crystal's structure and ground state.", "Another structure of this formula, a measured one (COD 1536641) in space group Ama2, lies 26 meV per atom below the crystal."]}, "run_times": {"this_property": ["Our DFT code, r²SCAN+rVV10 single point with density of states, 2 runs (28 atoms, 36 k-points, 294-point k-mesh for the density of states): 2.3 to 3.6 min each on 16 vCPUs (Intel Xeon).", "Of these, the runs added for the analysis of the shells (methods run: r²SCAN+rVV10) used 37 vCPU-minutes.", "Of these, the runs added for the analysis of the band edges (methods run: r²SCAN+rVV10) used 58 vCPU-minutes.", "A calculation may also rest on runs that weren't added for it."]}}